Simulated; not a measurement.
{"stack_from_the_bottom_up": "V(110) | Cu(111)", "subject": "The electrical resistance and the adhesion of a clean, sharp join of two conductors, as at the floor of a via in a chip's wiring.", "series": ["Sharp joins with V(110) (what changes is the other conductor, and with it the match of the lattices)", "Sharp joins with Cu(111) (what changes is the other conductor, and with it the match of the lattices)"], "method": {"structure": "Plane-wave PAW r²SCAN in our DFT code, at 0 K, with a smooth cutoff centred on 450 eV and no spin–orbit coupling. The slab has 55 atoms and 32 Å², with vacuum beyond it and a dipole correction. Its crystals share one plane lattice, at which each bulk was relaxed along the normal. Each lead's outer planes keep that bulk's spacing, and the upper ones move as one block. The rest was relaxed with 24 k-points in the plane and 0.2 eV of Gaussian smearing, with spin. The candidate forms were ranked without spin, and only the lowest few were tried with it.", "search": "The learned potentials PET-MAD-XS and PET-MAD proposed forms, in 360 relaxations and short anneals. Those varied each crystal's translation and twin, and the number of each lead's atoms at its face (by whole formula units), which come from or go to its bulk. 2 of 2 independent searches ended within 0.01 J/m² of PET-MAD's lowest. r²SCAN relaxed 6 forms, and the lowest that kept both leads' crystals whole is given. The faces, their terminations and orientation, and the repeat were chosen, and not searched. The interfaces were kept sharp, so mixing and reaction weren't tried.", "resistance": "Landauer transmission at zero bias between two semi-infinite perfect crystals, from plane-wave PAW DFT in our DFT code, in r²SCAN, PBEsol and LAK (the meta-GGA of Lebeda, Aschebrock and Kümmel), all on one structure. The junction's potential comes from a slab of 110 atoms, with about 15 Å or more of each crystal, k-points that span 38 Å or more, a Gaussian smearing of 0.1 eV and no search for lower electronic states. Each crystal's potential comes from a bulk run of its own. The plane waves fade out smoothly around 450 eV in r²SCAN, 360 eV in PBEsol and 570 eV in LAK. The conductance per area, G, is averaged over the electrons' energies at 300 K, with the atoms at rest, and is summed over 142 inequivalent k-points in r²SCAN, on a fixed mesh of 20×14. With G₁ and G₂ the perfect crystals' ballistic conductances, the specific resistance is 1/G − (1/G₁ + 1/G₂)/2, a formula that takes the arriving electrons' directions to be randomised. 1 fΩ m² is 10⁻¹⁵ Ω m².", "adhesion": "The work of adhesion parts two materials. A bare lead is left with a perfect, pure face, for which any atoms come from or go to its bulk. Each half keeps the stack's plane lattice, and was shaken and relaxed by r²SCAN, with no search for reconstructions. The energies are single points with 52 k-points and 0.15 eV of smearing, extrapolated to none, each with a search for lower electronic states, which tries other magnetic orders in r²SCAN only. PBEsol and RPBE use r²SCAN's structures, scaled evenly to their own mean volume of the two leads."}, "checks_and_errors": {"resistance": "This method missed its lab check. On sharp joins of 27 pairs of elemental metals, the main method differed from the resistances measured in cold, mostly sputtered multilayers by a factor of 1.8 on average, with 16 too high, and several off by over threefold. A magnet counted by a quarter of the sum of its two spins' resistances. Without the 4 pairs that mix most in those samples the mean factor was 1.6. Where two pairs' measurements differ by over 75%, it ordered them rightly 83% of the time. Through a layer of h-BN it was many orders of magnitude under the one measurement, whose transferred sheet may not have been in clean contact. We found no usable measurement for a conducting liner, a residue or a compound's join. As a second code, SIESTA with TBtrans repeated 88 of our smaller junctions in PBEsol, on the same structures and by the same formula. Of those, 53 had a liner or residue, and 81 were drawn at random. It gave no result on 2 more. It hadn't finished 2 more. Our DFT code's whole resistance differed from SIESTA's by a median 1.9%, and by at most 17%.", "adhesion": "Works of adhesion missed our lab check, on 12 similar pairs, nearly all with Cu. Clean cells at 0 K differed from the measurements, most of which were made hot, by 99% of their size on average (10 too high).", "our_tests_of_these_stacks": "In 12 stacks, longer leads with refined k-points moved the resistance by under 4%, but by 9% through graphene. In eight, denser k-points moved the work by under 1%. Relaxing 4 Å more of each lead moved the work by up to 3%, and the resistance by up to 4% in six joins and by 5, 9 and 21% through three crystalline films. In 12 joins drawn at random, a search of twice the effort from another seed found a form over 0.01 J/m² lower once, by 0.02 J/m². Another orientation can change both values far more.", "limits": "A real join is often rough, mixed or contaminated. A small repeat has no widely spaced misfit dislocations, and fixes the crystals' orientation and strain."}, "layers_in_r²SCAN": {"lower V": {"crystal": "bcc", "surface_cells": 5, "principal_strains_in_the_plane_percent": [1.9, 0.9], "strain_along_the_normal_percent": -2.1}, "upper Cu": {"crystal": "fcc", "surface_cells": 6, "principal_strains_in_the_plane_percent": [-0.9, -1.8], "strain_along_the_normal_percent": 1.0, "least_angle_between_its_closest_rows_and_those_of_the_crystal_below_deg": 19}, "atoms_added_to_the_lower_and_the_upper_lead's_perfect_face": [0, 0]}, "resistance": {"by_method": {"r²SCAN": {"specific_resistance_fOhm_m2": 0.926, "conductance_per_fOhm_m2": 0.6172, "perfect_crystal's_ballistic_conductance_per_fOhm_m2": {"lower V": 2.03, "upper Cu": 1.12}, "percent_of_channels_reflected": {"lower V": 69.6, "upper Cu": 44.7}, "percent_that_must_reflect_for_want_of_a_channel_at_the_same_wavevector_of_this_cell": {"lower V": 45.0, "upper Cu": 0.0}, "change_in_the_resistance_on_every_other_k_point_percent": 0.1}, "PBEsol": {"specific_resistance_fOhm_m2": 0.848, "conductance_per_fOhm_m2": 0.6505, "perfect_crystal's_ballistic_conductance_per_fOhm_m2": {"lower V": 2.08, "upper Cu": 1.11}, "percent_of_channels_reflected": {"lower V": 68.8, "upper Cu": 41.6}, "percent_that_must_reflect_for_want_of_a_channel_at_the_same_wavevector_of_this_cell": {"lower V": 46.0, "upper Cu": 0.0}, "change_in_the_resistance_on_every_other_k_point_percent": 0.6}, "LAK": {"specific_resistance_fOhm_m2": 1.03, "conductance_per_fOhm_m2": 0.5762, "perfect_crystal's_ballistic_conductance_per_fOhm_m2": {"lower V": 1.95, "upper Cu": 1.11}, "percent_of_channels_reflected": {"lower V": 70.5, "upper Cu": 48.3}, "percent_that_must_reflect_for_want_of_a_channel_at_the_same_wavevector_of_this_cell": {"lower V": 43.0, "upper Cu": 0.0}, "change_in_the_resistance_on_every_other_k_point_percent": 0.8}}, "range_across_methods_as_percent_of_their_mean": 19.5, "what_it_adds_to_a_via_of_10_by_10_nm_in_r²SCAN_ohm": 9.26, "specific_resistance_if_the_join_scattered_every_electron_at_random_from_r²SCAN's_leads_fOhm_m2": 0.694, "spin": "These resistances are without spin. "}, "adhesion": {"lower V | upper Cu": {"work_of_adhesion_J_m2": {"r²SCAN": 3.39, "PBEsol": 3.68, "RPBE": 2.75}, "work_functions_of_the_parted_faces_in_r²SCAN_eV": {"lower half": 4.67, "upper half": 4.92}}}, "other_low_forms": [{"r²SCAN_energy_over_the_given_form_J_m2": 0.018, "r²SCAN_specific_resistance_fOhm_m2": 0.959}], "bonds_and_charges_in_r²SCAN": {"lower V | upper Cu": {"spacing_of_the_two_first_layers_A": 2.25, "their_ranges_of_heights_A": [0.05, 0.13], "pairs_of_the_two_materials": {"V-Cu": {"shortest_A": 2.44, "within_3.32_A": {"per_nm2": 58.8, "mean_A": 2.83}}}, "atoms_at_the_interface": {"lower V": {"V": {"atoms": 5, "mean_bader_charge_e": 0.2, "mean_hirshfeld_moment_muB": 0.02}}, "upper Cu": {"Cu": {"atoms": 6, "mean_bader_charge_e": -0.22, "mean_hirshfeld_moment_muB": 0.0}}}}, "the leads' deeper relaxed planes": {"lower V": {"V": {"atoms": 10, "mean_bader_charge_e": 0.05, "mean_hirshfeld_moment_muB": -0.01}}, "upper Cu": {"Cu": {"atoms": 12, "mean_bader_charge_e": 0.0, "mean_hirshfeld_moment_muB": 0.0}}}, "net_bader_charge_e_per_nm2": {"lower V": 4.3, "upper Cu": -4.3}}, "notes": ["r²SCAN found moments of up to 1.9 μB in the stack and 1.9 μB in the lower half, counting the slab's far faces.", "RPBE found moments of up to 1.3 μB in the stack and 1.3 μB in the lower half, counting the slab's far faces."], "structure": {"about": "The relaxed slab. Its first 10 atoms and its next 12 are perfect crystal, which the lower and the upper lead continue.", "cell_A": [[5.0012, 0.0, 0.0], [-1.3065, 6.4637, 0.0], [0.0, 0.0, 32.0]], "atoms_A": [["V", 0.478, 2.585, 8.564], ["V", 0.955, 5.171, 8.564], ["V", 2.739, 1.293, 8.564], ["V", 3.217, 3.878, 8.564], ["V", 0.0, 0.0, 8.564], ["V", 1.847, 3.232, 6.5], ["V", 2.325, 5.817, 6.5], ["V", 4.109, 1.939, 6.5], ["V", -0.414, 4.525, 6.5], ["V", 1.37, 0.646, 6.5], ["Cu", 2.864, 6.199, 23.257], ["Cu", 0.364, 6.199, 23.257], ["Cu", 1.633, 4.044, 23.257], ["Cu", 4.134, 4.044, 23.257], ["Cu", 0.401, 1.89, 23.257], ["Cu", 2.902, 1.89, 23.257], ["Cu", 1.61, 5.487, 25.342], ["Cu", -0.891, 5.487, 25.342], ["Cu", 0.378, 3.332, 25.342], ["Cu", 2.879, 3.332, 25.342], ["Cu", 4.148, 1.178, 25.342], ["Cu", 1.647, 1.178, 25.342], ["V", 1.313, 0.683, 14.724], ["V", 1.887, 3.145, 14.742], ["V", 2.19, 5.813, 14.732], ["V", 4.143, 1.925, 14.709], ["V", -0.365, 4.585, 14.76], ["V", 2.729, 1.292, 12.659], ["V", 3.223, 3.877, 12.691], ["V", 4.978, -0.005, 12.673], ["V", 0.469, 2.575, 12.668], ["V", 0.95, 5.174, 12.689], ["V", 4.097, 1.936, 10.609], ["V", -0.419, 4.522, 10.636], ["V", 1.368, 0.644, 10.597], ["V", 1.839, 3.23, 10.622], ["V", 2.332, 5.815, 10.629], ["Cu", 2.9, 1.785, 16.915], ["Cu", 0.477, 1.927, 16.936], ["Cu", 0.467, 6.1, 16.994], ["Cu", 3.061, 6.217, 16.984], ["Cu", 4.082, 3.928, 17.048], ["Cu", 1.661, 4.078, 17.034], ["Cu", 1.681, 1.139, 19.069], ["Cu", 4.192, 1.164, 19.062], ["Cu", -0.83, 5.442, 19.105], ["Cu", 1.683, 5.472, 19.111], ["Cu", 2.9, 3.279, 19.114], ["Cu", 0.421, 3.303, 19.103], ["Cu", 0.427, 0.443, 21.17], ["Cu", 2.929, 0.447, 21.174], ["Cu", 2.898, 4.749, 21.186], ["Cu", 0.399, 4.751, 21.186], ["Cu", 1.658, 2.592, 21.185], ["Cu", 4.162, 2.595, 21.181]]}, "run_times": ["r²SCAN relaxation of a bulk crystal, in our DFT code, 2 runs (1 atoms): 5 s each on 8 vCPUs (AMD EPYC).", "r²SCAN relaxation of the bulk crystals on their common plane lattice, in our DFT code (1 atoms): 43 s on 16 vCPUs (AMD EPYC).", "search for the stack's forms with the learned potentials PET-MAD-XS and PET-MAD, 2 runs (55 atoms): 279 to 330 s each on 16 vCPUs (AMD EPYC).", "r²SCAN relaxation of the stack, in our DFT code, 8 runs (54 to 55 atoms): 166 to 720 s each on 16 vCPUs (AMD EPYC, Intel Xeon).", "r²SCAN single point of a strained bulk crystal, in our DFT code (1 atoms): 152 s on 16 vCPUs (Intel Xeon).", "r²SCAN single point, in our DFT code, 7 runs (25 to 55 atoms): 189 to 9,259 s each on 16 vCPUs (AMD EPYC, Intel Xeon, Intel Xeon 6975P-C).", "r²SCAN relaxation of one of the parted halves, in our DFT code, 3 runs (25 to 30 atoms): 30 to 92 s each on 16 vCPUs (AMD EPYC, Intel Xeon).", "PBEsol relaxation of a bulk crystal, in our DFT code, 2 runs (1 atoms): 4 to 5 s each on 8 vCPUs (AMD EPYC).", "PBEsol single point, in our DFT code, 3 runs (25 to 55 atoms): 146 to 272 s each on 16 vCPUs (AMD EPYC, AMD EPYC 9755).", "RPBE relaxation of a bulk crystal, in our DFT code, 2 runs (1 atoms): 4 to 5 s each on 8 vCPUs (AMD EPYC).", "RPBE single point, in our DFT code, 3 runs (25 to 55 atoms): 207 to 887 s each on 16 vCPUs (AMD EPYC, Intel Xeon).", "r²SCAN transmission in our DFT code, 3 runs (110 atoms): 50 to 187 s each on one H100.", "PBEsol transmission in our DFT code (110 atoms): 46 s on one H100.", "LAK transmission in our DFT code (110 atoms): 58 s on one H100."]}